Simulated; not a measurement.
{"formula": "LaAgSb2", "space_group": "P4/nmm", "property": "relaxed structure and ground state", "method": {"name": "LDA", "program": "dft", "in_general": "The crystal is relaxed with density functional theory in a plane-wave PAW code, using LDA, the local density approximation, with spin. DFT starts from a learned potential's guess (PET-MAD or PET-OMat) where that lies near the starting structure, and from the starting structure too where the guess goes far. A few collinear magnetic orders are tried wherever a moment survives, and the relaxation keeps the starting symmetry unless such an order lowers it. All this is at 0 K, for perfectly ordered crystals, without zero-point energy, spin–orbit coupling, a Hubbard U or long-range dispersion forces.", "caveats": ["Its PAW files were made for PBE, and in tests two programs' LDA formation energies typically differed by 0.01 eV per atom, and by 0.02 in oxides."]}, "structure": {"origin_choice": 2, "cell": {"a": 4.344, "c": 10.546}, "sites": [["La", "2c", 0.25, 0.25, 0.2589], ["Ag", "2a", 0.75, 0.25, 0], ["Sb", "2b", 0.75, 0.25, 0.5], ["Sb", "2c", 0.25, 0.25, 0.8311]], "relaxed_in": "LDA", "starting_structure": "a calculated one from the Materials Project", "before_relaxation": {"space_group": "P4/nmm", "origin_choice": 2, "cell": {"a": 4.403, "c": 11.067}, "sites": [["La", "2c", 0.25, 0.25, 0.263], ["Ag", "2a", 0.75, 0.25, 0], ["Sb", "2b", 0.75, 0.25, 0.5], ["Sb", "2c", 0.25, 0.25, 0.8333]]}}, "values": {"volume_Å3_per_atom": 24.87, "density_g_per_cm3": 8.18, "formation_energy_eV_per_atom": -0.779, "band_gap_eV": 0.0, "magnetic_order": "none"}, "notes_on_the_results": {"notes": ["Relaxed LaAgSb₂: space group P4/nmm, 8 atoms in the primitive cell, 24.87 Å³ per atom, 8.18 g/cm³", "Neighbours: La has 8 Sb (4 at 3.21 and 4 at 3.34 Å) and 4 Ag at 3.49 Å [distorted cuboctahedron]. Ag has 4 Sb at 2.81 Å, 4 Ag at 3.07 Å and 4 La at 3.49 Å. Sb1 has 4 Sb at 3.07 Å and 4 La at 3.34 Å. Sb2 has 4 Ag at 2.81 Å and 4 La at 3.21 Å.", "Formation energy: −0.779 eV per atom, from double hcp La (space group P6_3/mmc), fcc Ag (space group Fm-3m) and rhombohedral Sb (space group R-3m).", "Magnetism: no moments. No lower state came from starting with parallel spins.", "Band gap (LDA): none, so it is a metal. Its electrons could fill whole bands, but these overlap the next by at least 0.81 eV. The density of states at the Fermi level, averaged over about 0.1 eV, is 0.29 per eV per atom."]}, "run_times": {"this_calculation": ["LDA single point, 5 runs (8 atoms): from 5 s (192 k-points, light settings) to 9 s (432 k-points) on 4 vCPUs (AMD EPYC), summing to 33 s.", "LDA relaxation (8 atoms, 196 k-points, 6 steps): 12 s on 4 vCPUs (AMD EPYC).", "LDA single point with band energies (8 atoms, 256 k-points, bands at 115 k-points): 14 s on 4 vCPUs (AMD EPYC).", "Together these used 3.9 vCPU-minutes."]}}